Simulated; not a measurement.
{"subject": "Segregation of Ti in place of Al to the Σ5 (310)[001] symmetric tilt boundary of Al3Sc (L12)", "series": ["Guests in place of Al at the Σ5 (310)[001] symmetric tilt boundary of Al3Sc (L12), in which the guest changes", "Ti in place of Al at the grain boundaries of Al3Sc (L12), in which the boundary changes"], "method": "Plane-wave PAW r²SCAN, at a cutoff of 360 eV, with no spin–orbit coupling, zero-point energy or entropy. The periodic cell has 176 sites and one guest for every 1.06 nm² of the boundary, 8.2 Å from its images. Its size is fixed, and its second boundary, whose atoms are held, is 14.6 Å away. The learned potential PET-MAD proposed forms at the boundary from 97 starts. r²SCAN relaxed 8 of those forms, mostly the likeliest to be lowest. The perfect crystal, in a cell of 108 sites, was searched likewise. Throughout, the perfect crystal included, the guest replaces one Al atom. It may prefer another sort of site, which isn't compared here. A guest beside a vacancy wasn't tried, and a large one may lie lower there. Relaxations ran to 0.015 eV/Å, looser than the program's default, on 4 k-points with a Gaussian smearing of 0.25 eV. Each energy is a single point on 19 k-points, at a smearing of 0.15 eV, with a search for lower electronic states, extrapolated to no smearing. In those the program solves a few k-points and interpolates to the rest, which isn't its default, and the search's trials take a coarser mesh. The other cells' meshes are about as dense. The other methods are such single points on r²SCAN's lowest structures, scaled to their own volume of Al3Sc: PBEsol (330 eV, lengths × 0.9961) and RPBE (330 eV, lengths × 1.0128). Neighbours are an element's atoms up to 1.25 times as far as its nearest. A segregation energy is a form's energy less that of the guest's lowest form in the perfect crystal, so a negative one means that the boundary binds it. Whether the guest would dissolve or precipitate isn't tested.", "known_errors": "In our tests on 6 cases in conducting compounds, twice the area moved the lowest segregation energy by 0.03 eV on average (3% of the mean size, and at most 0.05 eV), and the change in the work of separation by 0.02 eV on average (2% of the mean size, and at most 0.03 eV). Harder searches on other potentials found a form over 0.05 eV lower, in the bulk or at the boundary, in 1 of 20 random cases, and on the faces in 1 of 20. The wider cells were of NiAl, RuAl and TiN, the searches were in those, ZrN and TaN, and neither had a silicide or an antisite.", "lab_check": "Too few measurements could be compared to pass or fail our segregation energies in conducting compounds. Against the only one, a loosely measured free energy in NiAl, r²SCAN bound the guest too strongly, by 438% of the measured size.", "clean_boundary": {"method": "r²SCAN", "crystal": "L12", "sigma": 5, "disorientation_deg": 36.87, "energy_J_m2": 0.948, "excess_volume_A": 0.36, "work_of_separation_J_m2": 2.34, "roomiest_hole_radius_A": 2.33, "roomiest_hole_radius_in_the_bulk_A": 2.04, "repeat_in_coincidence_cells": 1, "found_by": "A search of 14,203 trials on interatomic potentials, ranked by the learned PET-MAD, varied the grains' slide, the boundary's number of atoms and its repeat, at the crystal's composition. r²SCAN relaxed the lowest candidates, and this is the lowest of those that ended soundly, or the simplest that ties with it."}, "in_the_perfect_crystal": [{"form": "in place of Al", "r²SCAN": {"site_without_the_guest": {"neighbours": "4 Sc at a mean 2.89 Å and 8 Al at a mean 2.89 Å", "Voronoi_volume_A3": 17.1}, "guest_to_neighbours_A": {"Al": [2.86, 2.86, 2.86, 2.86, 2.86, 2.86, 2.86, 2.86], "Sc": [2.93, 2.93, 2.93, 2.93]}, "guest_Voronoi_volume_A3": 16.9, "largest_move_of_the_host_A": 0.05, "guest_Bader_charge_e": 0.7, "guest_Hirshfeld_moment_muB": 1.28}, "PBEsol": {"guest_Hirshfeld_moment_muB": 0.66}, "RPBE": {"guest_Hirshfeld_moment_muB": 1.03}}], "at_the_boundary": [{"form": "in place of Al, 0.9 Å from the plane", "such_places_per_nm2": 1.89, "r²SCAN": {"site_without_the_guest": {"neighbours": "8 Al at a mean 2.74 Å and 2 Sc at a mean 3.01 Å", "Voronoi_volume_A3": 16.8}, "guest_to_neighbours_A": {"Al": [2.62, 2.68, 2.68, 2.7, 2.7, 2.73, 2.75, 2.76], "Sc": [3.11, 3.11, 3.8]}, "guest_Voronoi_volume_A3": 16.5, "largest_move_of_the_host_A": 0.08, "guest_Bader_charge_e": 0.62, "guest_Hirshfeld_moment_muB": 0.45, "segregation_energy_eV": -1.29}, "PBEsol": {"guest_Hirshfeld_moment_muB": 0.0}, "RPBE": {"guest_Hirshfeld_moment_muB": 0.0}}, {"form": "in place of Al, 1.2 Å from the plane", "such_places_per_nm2": 1.89, "r²SCAN": {"site_without_the_guest": {"neighbours": "8 Al at a mean 2.86 Å and 3 Sc at a mean 3.01 Å", "Voronoi_volume_A3": 18.1}, "guest_to_neighbours_A": {"Al": [2.72, 2.72, 2.74, 2.75, 2.84, 2.92, 2.93, 3.0, 3.29], "Sc": [3.01, 3.02, 3.27]}, "guest_Voronoi_volume_A3": 17.9, "largest_move_of_the_host_A": 0.09, "guest_Bader_charge_e": 0.74, "guest_Hirshfeld_moment_muB": 0.79, "segregation_energy_eV": -0.83}}, {"form": "in place of Al, 2.5 Å from the plane", "such_places_per_nm2": 1.89, "r²SCAN": {"site_without_the_guest": {"neighbours": "9 Al at a mean 2.86 Å and 3 Sc at a mean 3.00 Å", "Voronoi_volume_A3": 17.0}, "guest_to_neighbours_A": {"Al": [2.69, 2.69, 2.79, 2.79, 2.83, 2.84, 2.84, 2.85, 2.87], "Sc": [2.97, 2.97, 3.15]}, "guest_Voronoi_volume_A3": 16.4, "largest_move_of_the_host_A": 0.07, "guest_Bader_charge_e": 0.75, "guest_Hirshfeld_moment_muB": 0.0, "segregation_energy_eV": -0.69}}, {"form": "in place of Al, 2.2 Å from the plane", "such_places_per_nm2": 1.89, "r²SCAN": {"site_without_the_guest": {"neighbours": "8 Al at a mean 2.84 Å and 3 Sc at a mean 2.97 Å", "Voronoi_volume_A3": 17.7}, "guest_to_neighbours_A": {"Al": [2.71, 2.71, 2.72, 2.72, 2.92, 2.92, 2.94, 2.95, 3.24], "Sc": [2.92, 3.13, 3.13]}, "guest_Voronoi_volume_A3": 17.6, "largest_move_of_the_host_A": 0.13, "guest_Bader_charge_e": 0.83, "guest_Hirshfeld_moment_muB": 0.69, "segregation_energy_eV": -0.42}}, {"form": "in place of Al, 1.9 Å from the plane", "such_places_per_nm2": 1.89, "r²SCAN": {"site_without_the_guest": {"neighbours": "8 Al at a mean 2.83 Å and 4 Sc at a mean 3.05 Å", "Voronoi_volume_A3": 17.2}, "guest_to_neighbours_A": {"Al": [2.69, 2.69, 2.76, 2.76, 2.87, 2.87, 2.88, 2.88], "Sc": [2.95, 3.01, 3.16, 3.16]}, "guest_Voronoi_volume_A3": 16.9, "largest_move_of_the_host_A": 0.07, "guest_Bader_charge_e": 0.71, "guest_Hirshfeld_moment_muB": 0.0, "segregation_energy_eV": -0.42}}, {"form": "in place of Al, 1.2 Å from the plane", "such_places_per_nm2": 1.89, "r²SCAN": {"site_without_the_guest": {"neighbours": "8 Al at a mean 2.85 Å and 4 Sc at a mean 3.12 Å", "Voronoi_volume_A3": 17.8}, "guest_to_neighbours_A": {"Al": [2.66, 2.66, 2.86, 2.86, 2.86, 2.86, 2.87, 2.88], "Sc": [2.98, 2.98, 3.14, 3.48]}, "guest_Voronoi_volume_A3": 17.5, "largest_move_of_the_host_A": 0.08, "guest_Bader_charge_e": 0.78, "guest_Hirshfeld_moment_muB": 0.0, "segregation_energy_eV": -0.33}}, {"form": "in place of Al, 0.7 Å from the plane (the roomiest site)", "such_places_per_nm2": 1.89, "r²SCAN": {"site_without_the_guest": {"neighbours": "6 Al at a mean 2.78 Å and 4 Sc at a mean 3.04 Å", "Voronoi_volume_A3": 18.7}, "guest_to_neighbours_A": {"Al": [2.58, 2.72, 2.79, 2.79, 2.86, 2.86], "Sc": [2.88, 2.93, 3.26, 3.26]}, "guest_Voronoi_volume_A3": 18.7, "largest_move_of_the_host_A": 0.06, "guest_Bader_charge_e": 0.5, "guest_Hirshfeld_moment_muB": 1.03, "segregation_energy_eV": 0.1}}, {"form": "in place of Al, 0.6 Å from the plane (the tightest site)", "such_places_per_nm2": 1.89, "r²SCAN": {"site_without_the_guest": {"neighbours": "7 Al at a mean 2.74 Å and 3 Sc at a mean 2.90 Å", "Voronoi_volume_A3": 16.5}, "guest_to_neighbours_A": {"Al": [2.67, 2.69, 2.69, 2.74, 2.79, 2.79, 2.83], "Sc": [2.88, 2.98, 2.99]}, "guest_Voronoi_volume_A3": 16.8, "largest_move_of_the_host_A": 0.1, "guest_Bader_charge_e": 0.33, "guest_Hirshfeld_moment_muB": 1.04, "segregation_energy_eV": 0.31}}], "lowest_form": {"segregation_energy_eV": {"r²SCAN": -1.29, "PBEsol": -1.42, "RPBE": -1.26}, "agreement": "The methods agree on the sign. In r²SCAN, PBEsol and RPBE the boundary binds the guest. They span 0.16 eV, or 11% of the largest."}, "cohesion": {"method": "The cell is parted at the weakest cut that was found for the clean boundary (others may be as weak) by 13 Å of vacuum, with a dipole correction, and relaxed. The change in the work of separation is the guest's energy on the faces less that in its lowest form at the boundary (Rice and Wang's measure), so a positive one strengthens it and a negative one embrittles it. This is ideal brittle parting, with no plasticity, and it matters only as far as the guest gathers there. r²SCAN relaxed 5 of the potential's forms on the faces.", "lab_check": "Too few measurements could be compared to pass or fail our changes to cohesion in conducting compounds. r²SCAN had the right sign for 0 of 2 guests that mechanical tests find to strengthen NiAl's boundaries, or for 2 of 2 with the guest left where the cut finds it. No other compound was checked.", "with_the_guest_in_its_lowest_form_on_or_just_under_either_face": {"form": "in place of Al, 1.2 Å beneath the outermost plane of a face that ends in Al and Sc, though open to the vacuum", "r²SCAN": {"site_without_the_guest": {"neighbours": "6 Al at a mean 2.77 Å and 2 Sc at a mean 2.91 Å"}, "guest_to_neighbours_A": {"Al": [2.67, 2.71, 2.71, 2.71, 2.73, 2.73], "Sc": [2.98, 2.98]}, "largest_move_of_the_host_A": 0.08, "guest_Bader_charge_e": 0.34, "guest_Hirshfeld_moment_muB": 1.14, "change_in_work_function_eV": 0.0, "segregation_energy_eV": -0.61}, "PBEsol": {"guest_Hirshfeld_moment_muB": 0.65}, "RPBE": {"guest_Hirshfeld_moment_muB": 0.86}, "change_in_work_of_separation_eV_per_guest": {"r²SCAN": 0.68, "PBEsol": 0.83, "RPBE": 0.76}, "at_this_coverage": {"r²SCAN": {"J_m2": 0.1, "percent_of_the_clean_work": 4.4}}, "agreement": "The methods agree on the sign. In r²SCAN, PBEsol and RPBE it raises the work of separation of the boundary. They span 0.15 eV, or 18% of the largest."}, "with_the_guest_left_where_that_cut_finds_it": "the same form"}, "structure": {"about": "The lowest form at the boundary, relaxed in r²SCAN, in Å, from the guest outwards. The boundary is normal to z.", "cell": [[8.173, 0.0, 0.0], [4.087, 12.923, 0.0], [0.0, 0.0, 29.149]], "atoms": "Ti 0.00 0.00 0.00; Al 0.00 1.23 2.31; Al 2.04 -0.76 1.55; Al -2.05 -0.76 1.55; Al 0.00 -2.55 0.88; Al -0.01 -0.16 -2.70; Al 0.00 2.29 -1.48; Al 2.03 1.84 0.28; Al -2.04 1.84 0.28; Sc 2.05 -1.87 -1.41; Sc -2.06 -1.86 -1.40; Sc 0.00 -1.37 3.54; Sc 0.00 3.78 0.97; Al -4.09 -0.03 -0.11; Al 2.05 1.68 -3.22; Al -2.06 1.68 -3.22; Al 0.00 -4.01 -1.35; Al -0.01 -2.73 -3.81; Al 2.05 0.58 4.20; Al -2.05 0.58 4.20; Al 2.05 3.17 2.89; Al -2.05 3.17 2.89; Al 2.05 -3.28 2.86; Al -2.05 -3.28 2.86; Al 4.08 1.23 2.30; Al -4.09 -2.59 0.89; Al 4.08 2.33 -1.51; Al -4.09 -0.12 -2.77; Al 2.05 -4.55 0.22; Al -2.05 -4.55 0.22; Sc 2.04 4.37 -1.76; Sc -2.05 4.37 -1.76; Sc 2.04 -0.84 -4.65; Sc -2.05 -0.84 -4.65; Al 0.00 3.63 -3.88; Al -0.01 1.10 -5.21; Sc 0.00 2.52 4.82; Sc -4.09 -1.37 3.55; Sc 4.08 3.78 0.97; Sc 0.00 -5.19 2.22; Al -4.09 -4.00 -1.36; Sc 2.04 -4.76 -3.19; Sc -2.04 -4.76 -3.19; Al 0.00 -0.07 6.14; Al 2.04 -2.01 5.49; Al -2.05 -2.01 5.49; Al 0.00 5.11 3.52; Al -4.09 -2.73 -3.79; Al 0.00 -3.93 4.83; Al 2.05 5.74 1.46; Al -2.05 5.74 1.46; Al 0.00 6.37 -0.32; Al -0.01 -1.50 -6.52; Al 4.08 3.65 -3.91; Al 4.08 1.12 -5.25; Al 0.00 6.18 -2.86; Sc 4.09 2.54 4.84; Sc 2.03 3.03 -5.88; Sc -2.04 3.03 -5.88; Sc -4.09 -5.24 2.24; Al 2.04 -3.43 -5.82; Al -2.05 -3.43 -5.82; Al 2.04 1.87 6.76; Al -2.04 1.87 6.76; Al 2.04 4.47 5.46; Al -2.04 4.47 5.46; Al -4.09 -0.07 6.13; Al 4.08 5.12 3.50; Al -0.01 -5.32 -5.19; Al -4.09 -3.93 4.83; Al 2.04 5.57 -4.54; Al -2.05 5.57 -4.54; Al 2.03 -5.87 4.16; Al -2.04 -5.87 4.16; Al 2.03 0.46 -7.18; Al -2.04 0.46 -7.18; Al 4.08 6.35 -0.32; Al -4.09 -1.49 -6.51; Sc 0.00 -2.64 7.44; Al 4.08 6.18 -2.86; Al -0.01 4.98 -6.49; Al 0.00 2.41 -7.82; Al 0.00 3.82 7.39; Al 2.04 -0.71 8.09; Al -2.04 -0.71 8.09; Al 2.04 -4.58 6.76; Al -2.04 -4.58 6.76; Al -4.09 -5.32 -5.19; Sc 0.00 1.25 8.70; Al 0.00 -4.06 -7.81; Sc 0.00 6.42 6.12; Sc -4.09 -2.65 7.45; Sc 2.04 -2.13 -8.45; Sc -2.05 -2.13 -8.45; Al 0.00 -0.19 -9.12; Al 4.08 4.98 -6.49; Al 4.08 2.41 -7.82; Al 4.08 3.83 7.40; Sc 2.04 -6.00 -7.13; Sc -2.05 -6.00 -7.13; Sc 4.08 1.25 8.70; Al -4.09 -4.07 -7.81; Al 2.04 4.34 -8.44; Al -2.05 4.34 -8.44; Sc 4.08 6.41 6.12; Al -4.09 -0.19 -9.12; Al 2.04 3.17 9.33; Al -2.04 3.17 9.33; Al 0.00 -1.30 10.04; Al 2.04 5.78 8.06; Al -2.05 5.78 8.06; Sc 2.04 1.76 -9.76; Sc -2.05 1.76 -9.76; Al 2.04 -3.33 9.39; Al -2.04 -3.32 9.39; Al 0.00 -5.22 8.76; Al 0.00 -2.77 -10.41; Al 2.04 0.62 10.67; Al -2.05 0.62 10.67; Al -4.09 -1.30 10.04; Al -4.09 -5.22 8.76; Al 2.04 -4.70 -9.74; Al -2.05 -4.70 -9.74; Al 0.00 3.70 -10.40; Al 0.00 6.29 -9.08; Sc 0.00 5.11 9.93; Al 2.04 -0.84 -11.07; Al -2.05 -0.84 -11.07; Al -4.09 -2.77 -10.41; Al 0.00 2.59 11.34; Al 0.00 1.12 -11.70; Al 4.08 3.70 -10.40; Al 4.08 6.29 -9.08; Sc 4.08 5.11 9.93; Sc 0.00 -3.88 11.39; Al 2.04 -1.90 11.71; Al -2.05 -1.90 11.71; Al 4.08 2.59 11.34; Al 4.08 1.12 -11.70; Al 2.04 -5.92 10.79; Al -2.05 -5.92 10.79; Sc 2.04 5.66 -11.02; Sc -2.05 5.66 -11.02; Sc -4.09 -3.89 11.39; Al 2.04 4.40 11.81; Al -2.05 4.40 11.81; Sc 0.00 -0.09 12.82; Al 2.04 3.06 -12.30; Al -2.04 3.06 -12.30; Al 0.00 -5.35 -11.70; Sc 2.04 -3.43 -12.34; Sc -2.05 -3.43 -12.34; Al 0.00 -1.47 -13.12; Al 2.04 1.95 13.05; Al -2.05 1.95 13.05; Sc -4.09 -0.09 12.82; Al -4.09 -5.36 -11.70; Sc 2.04 0.48 -13.61; Sc -2.05 0.48 -13.61; Al -4.09 -1.47 -13.12; Al 0.00 5.06 -13.05; Al 2.04 -4.66 13.22; Al -2.05 -4.66 13.22; Al 0.00 2.42 -14.31; Sc 0.00 6.12 13.17; Al 2.04 -2.11 14.25; Al -2.05 -2.11 14.25; Al 4.08 5.06 -13.05; Al 0.00 -4.11 -14.35; Al 4.08 2.42 -14.31; Sc 4.08 6.12 13.17; Al 2.04 -6.07 -13.69; Al -2.05 -6.07 -13.69; Al 2.04 4.32 14.46; Al -2.05 4.32 14.46; Al -4.09 -4.11 -14.35"}, "run_times": ["relaxations with the learned potential PET-MAD, which propose the guest's sites, 3 runs (108 to 176 atoms): 81 to 556 s each on 16 vCPUs (AMD EPYC).", "r²SCAN relaxation, 24 runs (108 to 176 atoms): 44 to 1,538 s each on 8 vCPUs (AMD EPYC, Intel Xeon).", "r²SCAN single point, with a search for lower electronic states, in the DFT code, 2 runs (108 atoms): 219 to 449 s each on 8 vCPUs (AMD EPYC).", "r²SCAN single point, with a search for lower electronic states, in the DFT code (108 atoms): 19 s on one H200.", "PBEsol stresses of the perfect crystal, for its lattice, in the DFT code (4 atoms): 5 s on 16 vCPUs (AMD EPYC).", "PBEsol single point, with a search for lower electronic states, in the DFT code (108 atoms): 17 s on one H200.", "PBEsol single point, with a search for lower electronic states, in the DFT code (108 atoms): 105 s on 8 vCPUs (AMD EPYC).", "RPBE stresses of the perfect crystal, for its lattice, in the DFT code (4 atoms): 5 s on 16 vCPUs (AMD EPYC).", "RPBE single point, with a search for lower electronic states, in the DFT code (108 atoms): 19 s on one H200.", "RPBE single point, with a search for lower electronic states, in the DFT code (108 atoms): 114 s on 8 vCPUs (AMD EPYC).", "r²SCAN single point, with a search for lower electronic states, in the DFT code, 10 runs (176 atoms): 603 to 1,302 s each on 16 vCPUs (AMD EPYC, Intel Xeon).", "r²SCAN single point, with a search for lower electronic states, in the DFT code, 4 runs (176 atoms): 424 to 985 s each on 32 vCPUs (Intel Xeon).", "PBEsol single point, with a search for lower electronic states, in the DFT code, 2 runs (176 atoms): 22 to 35 s each on one H100.", "PBEsol single point, with a search for lower electronic states, in the DFT code, 2 runs (176 atoms): 412 to 460 s each on 16 vCPUs (AMD EPYC, Intel Xeon).", "RPBE single point, with a search for lower electronic states, in the DFT code, 2 runs (176 atoms): 25 to 43 s each on one H100.", "RPBE single point, with a search for lower electronic states, in the DFT code, 2 runs (176 atoms): 287 to 775 s each on 16 vCPUs (AMD EPYC, Intel Xeon).", "r²SCAN single point, with a search for lower electronic states, in the DFT code, 4 runs (176 atoms): 53 to 80 s each on one H100.", "r²SCAN relaxation, in which at least one calculation stopped for want of memory, 2 runs: 1,098 to 1,851 s each on 8 vCPUs (Intel Xeon).", "r²SCAN relaxation, 2 runs (176 atoms): 17 to 27 s each on one H100."]}